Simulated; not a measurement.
{"formula": "LaPd7As2", "space_group": "I4/mmm", "property": "optical response and colour of a metal", "method": {"name": "r²SCAN", "program": "dft", "known_error": "In our tests on 21 metals, its reflectance near 633 nm missed the measured one by 4 percentage points in the median, but by 19 to 28 in copper, TiN and AuAl₂, and in an earlier test by 38 in VN."}, "notes": ["The spectrum is that of independent particles, without local fields or spin–orbit coupling. The free electrons' damping isn't calculated, but taken as 0.1 eV. The transitions between bands are smeared by 0.1 eV, and their lifetimes, which would smooth peaks and dips, are left out.", "A reflectance is a flat surface's at normal incidence, and the colour is that of its mirror reflection in daylight. They and ε are means over polarisations. The film is free-standing and has that mean ε, and the sunlight is AM1.5G. The sphere is far smaller than the wavelength, and a value for a range is a mean over photon energy. The dip is the lowest clear local minimum from 390 to 750 nm, and its place is only rough.", "r²SCAN misplaces the f levels of La, so the transitions from or to them are unreliable.", "The lowest plasmon is taken as the first energy at which ε₁ rises through zero with an ε₂ under 2, or under 5 if that zero is sharp. The strongest peak of energy loss can lie far higher. Over 8 eV ε₁ often grazes zero, so the plasmon can be many eV wide, and another zero could have counted. Its energy hasn't been tested against measurement."], "values": {"unscreened_plasma_energy_of_free_electrons_eV": 3.83, "least_unscreened_plasma_energy_over_polarisations_eV": 3.07, "polarisation_of_plasmon_and_onset": "across c", "lowest_plasmon_eV": 11.92, "interband_onset_eV": null, "reflectance_percent": {"450 nm": 49, "550 nm": 49, "633 nm": 45, "650 nm": 45}, "permittivity_at_633_nm": {"ε1": 7.5, "ε2": 16}, "dip_in_reflectance": {"wavelength_nm": 670, "reflectance_percent": 44}, "interband_ε2": {"0.5 eV": 36, "0.75 eV": 30, "1 eV": 23, "1.25 eV": 16, "1.5 eV": 15, "2 eV": 17, "3 eV": 13, "5 eV": 8.7}, "colour_CIELAB": {"L*": 75, "a*": -1, "b*": -1, "C*": 1}, "sunlight_absorbed_by_an_opaque_piece_percent": 48, "daylight_through_a_10_nm_film_percent": 25, "width_of_hyperbolic_range_eV": 0.0, "absorption_of_a_small_sphere_in_water_um2_per_um3": {"400 to 700 nm": 14, "700 to 1350 nm": 7.3}, "mean_interband_ε2_from_800_to_2500_nm": 23}, "structure": {"cell": {"a": 4.172, "c": 20.208}, "sites": [["La", "2a", 0, 0, 0], ["Pd", "2b", 0, 0, 0.5], ["Pd", "4d", 0, 0.5, 0.25], ["Pd", "8g", 0, 0.5, 0.1073], ["As", "4e", 0, 0, 0.3236]], "relaxed_in": "r²SCAN", "starting_structure": "a calculated one from the Alexandria database"}, "ground_state": {"method": "r²SCAN", "program": "dft", "energy_above_hull_meV_per_atom": 76, "magnetic_order": "none"}, "notes_on_the_results": {"notes": ["The free electrons' plasma energy is 3.83 eV (4.2 across c and 3.1 along c). The plasmon is given for light polarised across c, where the crystal conducts best. That polarisation's ε₁ first rises through zero at 1.44 eV, but with an ε₂ of 15 that is too damped to count as a plasmon. The lowest zero that is sharp, or has little loss, is the plasmon at 11.92 eV.", "Up to 8 eV, the mean ε₂ of the transitions between bands has a local peak of 19 at 2.2 eV. For light polarised across c, the ε₂ of the transitions between bands is already over 1 at 0.3 eV, the lowest energy that is looked at, so no onset is given. A clear window, in which it stays under 1 just above the plasmon, is looked for only where the plasmon lies under 5 eV.", "At 633 nm, depending on the polarisation, it reflects 43% across c and 50% along c, a contrast of 6 points by the unrounded values.", "The absorption of a small sphere of it in water has no strong, clear peak between 0.5 and 5 eV, but rises to 55 μm² per μm³ by 5 eV. The sphere's plasmon needs ε₁ near −3.5 and a small ε₂.", "From 0.99 eV to 1.44 eV, ε₁ is negative for one polarisation and positive for another, and that is the widest of several such stretches. But to count as hyperbolic it has to be larger in size than ε₂ in both, and no such range is 0.05 eV wide. Within that stretch it comes nearest at 1.27 eV, where ε is −4.6 + 17i across c and 4.3 + 15i along c."]}, "run_times": {"this_property": ["r²SCAN single point with independent-particle optics (10 atoms, 512 k-points, 185 bands, k·p interpolation between the k-points): 3.3 min on 4 vCPUs (Intel Xeon)."]}}